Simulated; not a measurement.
{"formula": "MgAg3ZnGa", "space_group": "P2_1/m", "property": "Bader charges", "method": {"name": "r²SCAN, with Bader's analysis of the density", "program": "our DFT code", "known_error": "In our tests on over 100 crystals, our DFT code's and VASP's mean charges of an element differed by 0.01 e in the median, and by about 0.3 e at most, in perchlorates, where our DFT code's match a calculation with all the electrons."}, "notes": ["Sites are numbered by element in the order of the structure's list, and are given only where an element's atoms differ by 0.05 e or more.", "A Bader charge is not an oxidation state: in a salt it's usually smaller, and in an alloy it also counts how the atoms share the space.", "Our own script averages the atoms' charges, and gives any maximum of the density on a bond between two like atoms of a non-metal or metalloid to those atoms.", "Electrons between the atoms, as in an electride, count as an atom's unless the density has a maximum there."], "structure": {"cell": {"a": 7.702, "b": 2.964, "c": 9.25, "beta": 104.79}, "sites": [["Mg", "2e", 0.0684, 0.25, 0.356], ["Ag", "2e", 0.2136, 0.25, 0.8519], ["Ag", "2e", 0.7161, 0.25, 0.3928], ["Ag", "2e", 0.855, 0.25, 0.8987], ["Zn", "2e", 0.4668, 0.25, 0.1166], ["Ga", "2e", 0.5926, 0.25, 0.6398]], "relaxed_in": "r²SCAN", "starting_structure": "a calculated one from the Alexandria database"}, "values": {"mean_charges_e": {"Mg": 1.53, "Ag": -0.54, "Zn": 0.2, "Ga": -0.11}, "charges_of_unlike_sites_e": {"Ag1": -0.42, "Ag2": -0.83, "Ag3": -0.37}, "mean_basin_volumes_Å3": {"Mg": 6.7, "Ag": 21.0, "Zn": 14.3, "Ga": 18.0}}, "ground_state": {"method": "r²SCAN", "program": "our DFT code", "energy_above_hull_meV_per_atom": 52, "magnetic_order": "none"}, "run_times": {"this_property": ["Our DFT code, r²SCAN single point with Bader charges (12 atoms, 440 k-points): 34 s on 16 vCPUs (Intel Xeon)."]}}